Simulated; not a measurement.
{"material": "amorphous SiO₂/largely crystalline HfO₂ with an oxide layer of 50% Ag and 50% Mg", "family": "dipole layers between amorphous silica and largely crystalline hafnia", "design": {"dopant": "Mg", "codopant": "Ag", "share": 50}, "added_cations_1e14_per_cm2": {"Ag": 3.63, "Mg": 3.63}, "method": "Learned potentials made this structure. NEP89 quenched the two films, and PET-MAD relaxed them, and then, with every mass set to 25 u, melted the middle of the stack at 5000 K, held it at 3200 K for 4.5 ps, cooled it to 1400 K in 9 ps and then to 100 K, and relaxed it. r²SCAN at 500 eV (PAW, Γ point, dipole correction) then relaxed it for up to 12 steps, towards 0.12 eV/Å. Atoms tagged 0 stayed where the potentials put them, and those tagged 2 moved as one body. The undoped stacks' and crystalline oxides' values were calculated beforehand in the DFT code, with the same PAW files. A threshold shift is the vacuum step of a blank, which is the same stack with a layer of HfO₂, less this stack's.", "check_against_measurements": "This method missed its check: for six elements, differences between mean shifts were 0.32 V off, where 0.25 was allowed and predicting no change gives 0.44. That supports a large change's direction, and not its size. The other quantities are unchecked. No measured shift was compared for Ag.", "limits": "There is no silicon channel, gate metal or fixed charge, and the layer was put at the interface by hand. The potentials have no explicit long-range electrostatics. PET-MAD's energies favour large dipoles more than r²SCAN's do, so it probably exaggerates differences between layers. The slab's free faces can set its gap. The melt's height is fixed by an assumed volume for each oxide, which the added thickness mostly repeats.", "note": "This is one small glass. Its step scatters from glass to glass by 0.6 to 1.2 V, depending on the layer, so only the mean of many is a prediction. A state's shares are as the DFT code divides it among the atoms, and another division would give other shares.", "zero_of_the_shifts": "The blank only adds HfO₂ to HfO₂, which should shift nothing, yet its vacuum step lies 0.26 ± 0.05 V from that of the stack with no layer, for an unknown cause. So the zero of these shifts is unsure by about that much, and those from the blank were mostly more negative than the measured ones.", "threshold_shift_of_all_cells_V": {"mean": -0.776, "standard_error": 0.081, "cells": 123, "mean_from_the_stack_with_no_layer": -0.506}, "r2SCAN": {"vacuum_step_hafnia_less_silica_eV": -2.385, "slab_gap_eV": 3.118, "highest_filled_state_shares": {"Si": 0.03, "O": 0.68, "Hf": 0.01, "Ag": 0.28, "Mg": 0.0}, "lowest_empty_state_shares": {"Si": 0.02, "O": 0.47, "Hf": 0.07, "Ag": 0.42, "Mg": 0.02}, "threshold_shift_V": 0.967, "largest_force_left_eV_per_angstrom": 0.103, "dopants": {"Ag": {"effective_coordination_number": 2.75, "oxygen_bond_angstrom": 2.282, "share_of_its_oxygens_on_Si": 0.6, "share_of_its_oxygens_on_Hf": 0.5}, "Mg": {"effective_coordination_number": 4.2, "oxygen_bond_angstrom": 2.006, "share_of_its_oxygens_on_Si": 0.79, "share_of_its_oxygens_on_Hf": 0.36}}, "Si_O_Si_bridges": 40, "oxygens_on_one_Si": 16, "O_O_bonds": 0}, "structure_from_the_learned_potentials": {"cell_angstrom": [10.5, 10.5, 28.0], "elements": "Si O O Si Si Si Si O O Si Si O Si O O O O O O Si O O Si O O O O Si O Si O Si O O O O O O Si O O O Si O Si O Si Si O Si O Si Si O O Si O O O O O O O Si O Si O O O O O O O O O Hf Hf Hf O O O Hf O Hf O Hf O Hf Hf Hf O O O Hf O O Hf Hf O O Hf Hf O O O Hf O O Hf O O Hf O O O O O Hf Hf O O Hf O O Hf O O Hf Hf O O O O O O O O O O O Hf O O O O O O Ag Mg O Ag Ag Ag O Mg O Mg Mg", "tags": "00011000001101010111011001100101111101110100111110001101111001001010101012121222221222212211211211212121112211121121212211221222211121121121112211111111111111", "positions_angstrom": [[0.76, 0.581, 5.763], [4.452, 4.374, 7.929], [8.65, 3.185, 6.652], [2.637, 0.75, 13.615], [9.618, 3.607, 12.8], [4.683, 7.5, 6.463], [5.706, 1.906, 5.856], [0.191, 9.733, 6.47], [2.17, 0.05, 5.111], [8.631, 1.666, 6.063], [7.176, 7.09, 10.596], [7.486, 8.694, 10.54], [9.533, 9.768, 7.613], [1.208, 0.007, 13.77], [4.379, 6.017, 5.85], [0.254, 2.669, 13.387], [1.183, 1.844, 6.689], [1.699, 0.974, 10.131], [10.25, 4.468, 11.544], [8.402, 1.241, 11.608], [5.341, 3.475, 5.591], [5.665, 10.024, 9.073], [9.714, 5.324, 10.238], [3.704, 10.429, 7.366], [3.813, 7.754, 7.819], [5.47, 9.839, 11.823], [0.188, 6.624, 10.07], [9.352, 4.511, 7.256], [2.787, 3.875, 5.952], [1.038, 8.181, 17.013], [4.206, 8.718, 5.472], [8.616, 3.427, 15.498], [10.32, 9.986, 8.965], [10.36, 7.045, 17.146], [8.324, 0.406, 12.981], [7.252, 0.86, 10.571], [7.197, 1.58, 5.313], [4.696, 7.448, 10.342], [3.247, 4.273, 9.081], [6.404, 6.828, 12.03], [8.646, 0.603, 7.306], [3.194, 3.511, 10.581], [1.56, 3.396, 6.9], [2.054, 3.38, 8.445], [3.498, 7.326, 9.342], [9.624, 3.725, 16.759], [1.055, 7.766, 10.886], [2.952, 1.846, 10.669], [2.232, 8.213, 9.856], [7.62, 7.162, 7.611], [9.89, 1.242, 5.07], [4.726, 0.668, 8.396], [6.396, 9.946, 10.543], [3.019, 1.528, 12.244], [8.622, 8.436, 7.608], [0.37, 0.075, 10.335], [6.957, 6.731, 9.012], [4.125, 1.457, 9.647], [3.202, 1.684, 14.834], [9.582, 4.357, 8.852], [0.354, 4.46, 6.621], [0.411, 9.238, 11.261], [4.675, 0.869, 5.136], [4.265, 4.461, 6.305], [5.64, 2.963, 13.423], [3.661, 10.243, 5.741], [2.882, 5.789, 9.41], [8.454, 5.859, 7.027], [1.528, 7.24, 12.329], [5.608, 1.663, 7.473], [8.358, 5.96, 10.832], [6.298, 7.531, 6.724], [2.399, 4.907, 18.504], [6.607, 1.531, 22.928], [4.576, 6.719, 17.286], [5.168, 1.53, 21.402], [6.402, 1.822, 17.512], [10.424, 5.025, 21.398], [6.281, 10.279, 21.115], [9.051, 5.024, 22.866], [3.755, 6.785, 20.922], [10.419, 1.53, 21.399], [8.654, 1.884, 15.074], [5.166, 8.531, 21.407], [3.753, 10.283, 20.919], [7.754, 10.278, 22.5], [9.013, 3.27, 20.914], [3.355, 6.602, 18.904], [7.757, 6.778, 22.5], [7.757, 3.275, 22.498], [8.927, 4.371, 14.152], [0.281, 9.646, 17.093], [3.795, 8.535, 22.88], [9.159, 6.907, 18.691], [4.932, 5.006, 19.24], [9.007, 6.78, 20.915], [3.833, 10.486, 18.731], [6.172, 8.321, 17.676], [1.355, 8.53, 22.927], [9.862, 5.038, 19.235], [2.504, 6.78, 22.504], [9.148, 3.186, 18.729], [6.29, 3.278, 21.106], [10.271, 1.565, 19.288], [3.881, 7.272, 13.702], [3.465, 3.254, 18.86], [1.04, 3.278, 21.107], [6.612, 5.026, 22.927], [9.538, 10.244, 18.573], [7.29, 6.469, 17.808], [4.671, 3.241, 17.161], [2.506, 3.278, 22.501], [5.786, 1.363, 15.519], [2.568, 1.532, 18.724], [1.033, 6.78, 21.114], [4.816, 8.494, 19.232], [1.031, 10.281, 21.113], [6.02, 4.961, 17.42], [2.502, 10.281, 22.504], [9.047, 8.53, 22.87], [5.31, 5.233, 15.452], [3.601, 6.395, 15.339], [3.797, 1.53, 22.876], [3.762, 3.276, 20.918], [4.551, 3.248, 14.977], [6.282, 6.781, 21.116], [1.36, 5.027, 22.927], [10.418, 8.53, 21.4], [5.173, 5.027, 21.403], [10.233, 8.487, 19.387], [2.917, 4.586, 14.803], [8.003, 8.852, 18.262], [9.003, 10.28, 20.913], [7.178, 3.557, 18.525], [5.096, 1.638, 19.224], [6.607, 8.529, 22.93], [7.082, 3.609, 16.072], [9.86, 1.147, 10.957], [1.354, 1.533, 22.928], [3.268, 10.008, 16.892], [4.61, 10.207, 15.534], [2.109, 7.975, 18.253], [3.8, 5.029, 22.872], [9.047, 1.525, 22.873], [5.791, 8.569, 15.703], [5.673, 10.363, 17.61], [3.583, 9.892, 13.814], [6.114, 4.762, 12.468], [10.015, 0.946, 13.969], [1.911, 7.755, 15.649], [2.312, 5.075, 12.272], [1.054, 4.103, 15.773], [6.672, 6.965, 14.278], [8.225, 1.231, 17.903], [7.045, 1.634, 13.915], [8.295, 2.816, 12.145], [2.003, 8.529, 13.756], [4.793, 8.075, 12.146]]}, "structure_after_r2SCAN": {"cell_angstrom": [10.5, 10.5, 28.0], "elements": "Si O O Si Si Si Si O O Si Si O Si O O O O O O Si O O Si O O O O Si O Si O Si O O O O O O Si O O O Si O Si O Si Si O Si O Si Si O O Si O O O O O O O Si O Si O O O O O O O O O Hf Hf Hf O O O Hf O Hf O Hf O Hf Hf Hf O O O Hf O O Hf Hf O O Hf Hf O O O Hf O O Hf O O Hf O O O O O Hf Hf O O Hf O O Hf O O Hf Hf O O O O O O O O O O O Hf O O O O O O Ag Mg O Ag Ag Ag O Mg O Mg Mg", "tags": "00011000001101010111011001100101111101110100111110001101111001001010101012121222221222212211211211212121112211121121212211221222211121121121112211111111111111", "positions_angstrom": [[0.76, 0.581, 5.763], [4.452, 4.374, 7.929], [8.65, 3.185, 6.652], [2.772, 0.677, 13.576], [9.732, 3.571, 12.72], [4.683, 7.5, 6.463], [5.706, 1.906, 5.856], [0.191, 9.733, 6.47], [2.17, 0.05, 5.111], [8.631, 1.666, 6.063], [7.254, 7.094, 10.573], [7.55, 8.696, 10.491], [9.533, 9.768, 7.613], [1.339, -0.042, 13.761], [4.379, 6.017, 5.85], [0.376, 2.629, 13.293], [1.183, 1.844, 6.689], [1.808, 0.894, 10.099], [10.337, 4.466, 11.491], [8.517, 1.232, 11.495], [5.341, 3.475, 5.591], [5.672, 10.025, 9.073], [9.766, 5.33, 10.21], [3.704, 10.429, 7.366], [3.813, 7.754, 7.819], [5.616, 9.884, 11.833], [0.228, 6.633, 10.032], [9.352, 4.511, 7.256], [2.787, 3.875, 5.952], [1.214, 8.11, 16.942], [4.206, 8.718, 5.472], [8.765, 3.363, 15.399], [10.344, 9.935, 8.958], [10.522, 6.986, 17.054], [8.46, 0.361, 12.848], [7.359, 0.86, 10.467], [7.197, 1.58, 5.313], [4.699, 7.525, 10.345], [3.253, 4.274, 9.079], [6.443, 6.821, 11.975], [8.646, 0.603, 7.306], [3.196, 3.5, 10.578], [1.56, 3.396, 6.9], [2.054, 3.38, 8.445], [3.512, 7.34, 9.343], [9.791, 3.636, 16.652], [1.079, 7.769, 10.868], [3.003, 1.831, 10.654], [2.238, 8.226, 9.834], [7.62, 7.162, 7.611], [9.89, 1.242, 5.07], [4.726, 0.668, 8.396], [6.475, 9.963, 10.5], [3.122, 1.479, 12.218], [8.622, 8.436, 7.608], [0.446, 0.05, 10.29], [6.974, 6.706, 9.015], [4.196, 1.498, 9.646], [3.38, 1.588, 14.791], [9.582, 4.357, 8.852], [0.354, 4.46, 6.621], [0.448, 9.245, 11.266], [4.675, 0.869, 5.136], [4.265, 4.461, 6.305], [5.772, 2.905, 13.316], [3.661, 10.243, 5.741], [2.923, 5.792, 9.441], [8.454, 5.859, 7.027], [1.567, 7.222, 12.302], [5.608, 1.663, 7.473], [8.434, 5.981, 10.835], [6.298, 7.531, 6.724], [2.627, 4.855, 18.397], [6.802, 1.476, 22.826], [4.761, 6.684, 17.169], [5.364, 1.474, 21.3], [6.6, 1.772, 17.398], [10.619, 4.97, 21.296], [6.476, 10.223, 21.013], [9.247, 4.968, 22.764], [3.95, 6.73, 20.82], [10.614, 1.474, 21.297], [8.781, 1.822, 14.968], [5.362, 8.476, 21.306], [3.948, 10.228, 20.817], [7.949, 10.223, 22.398], [9.208, 3.214, 20.812], [3.573, 6.553, 18.8], [7.952, 6.722, 22.398], [7.953, 3.219, 22.396], [9.073, 4.333, 14.08], [0.467, 9.58, 17.002], [3.991, 8.48, 22.778], [9.33, 6.851, 18.589], [5.137, 4.961, 19.142], [9.202, 6.724, 20.813], [4.041, 10.428, 18.631], [6.368, 8.278, 17.554], [1.55, 8.475, 22.825], [10.051, 4.98, 19.136], [2.699, 6.724, 22.402], [9.328, 3.13, 18.625], [6.485, 3.222, 21.004], [10.461, 1.506, 19.191], [4.006, 7.218, 13.654], [3.678, 3.195, 18.756], [1.236, 3.222, 21.005], [6.808, 4.97, 22.826], [9.726, 10.189, 18.469], [7.475, 6.42, 17.69], [4.868, 3.184, 17.062], [2.701, 3.222, 22.399], [5.955, 1.311, 15.418], [2.785, 1.477, 18.613], [1.228, 6.724, 21.012], [5.024, 8.426, 19.135], [1.226, 10.225, 21.011], [6.206, 4.916, 17.307], [2.697, 10.225, 22.402], [9.243, 8.474, 22.768], [5.454, 5.17, 15.356], [3.733, 6.303, 15.253], [3.992, 1.475, 22.774], [3.957, 3.221, 20.816], [4.714, 3.184, 14.879], [6.477, 6.725, 21.014], [1.556, 4.972, 22.825], [10.613, 8.475, 21.298], [5.368, 4.972, 21.301], [10.414, 8.43, 19.291], [3.07, 4.494, 14.689], [8.191, 8.797, 18.17], [9.199, 10.225, 20.811], [7.372, 3.51, 18.418], [5.297, 1.59, 19.131], [6.803, 8.473, 22.828], [7.241, 3.56, 15.972], [9.976, 1.195, 10.853], [1.55, 1.478, 22.826], [3.479, 9.913, 16.804], [4.791, 10.147, 15.424], [2.287, 7.898, 18.178], [3.996, 4.973, 22.77], [9.242, 1.469, 22.771], [6.019, 8.55, 15.59], [5.863, 10.316, 17.512], [3.71, 9.808, 13.745], [6.156, 4.741, 12.37], [10.142, 0.888, 13.855], [2.074, 7.675, 15.587], [2.358, 5.072, 12.222], [1.195, 3.958, 15.585], [6.888, 6.941, 14.175], [8.411, 1.174, 17.811], [7.174, 1.572, 13.784], [8.4, 2.79, 12.081], [2.106, 8.472, 13.723], [4.885, 8.128, 12.134]]}, "run_times": ["melt and quench of 2 cells with the learned potential PET-MAD, 64 runs (158 atoms): 2,712 to 5,168 s each on 4 vCPUs (AMD EPYC, Intel Xeon).", "r²SCAN relaxation, 124 runs (158 atoms): 103 to 993 s each on 16 vCPUs (AMD EPYC, Intel Xeon).", "HSE06 single point, 3 runs (158 atoms): 887 to 1,082 s each on 16 vCPUs (Intel Xeon)."]}